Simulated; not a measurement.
{"formula": "Y2CuPdO6", "space_group": "P2_1/c", "property": "orbital make-up of the electronic states", "method": {"name": "r²SCAN+U (U = 3 eV on Cu), with Löwdin's projections of the states", "program": "our DFT code", "known_error": "In our tests on eleven compounds of Cr to Ni, VASP's U, which acts on other orbitals than our DFT code's, gave the d states 1 to 9 points more of the valence edge, in one made the lowest empty state another band's, and moved the d states' centre up by up to 0.4 eV and the anion's p down by up to 0.6 in the five where those were compared, while another choice of orbitals often changes a share by 10 to 60% of itself."}, "notes": ["Our DFT code projects the states on free atoms' orbitals, made orthogonal by Löwdin's method, and our own script averages over energy, so counts and shares are approximate.", "A shell's centre is the mean energy of the middle 80% of its filled states, over all its element's atoms, and its marks are the means around their 10% and 90% points. Its count includes its share of the bonds, so a formally empty shell has one too.", "What a shell has below the lowest energy that is counted, as in the 2s bands of N, O and F, is left out, so its count can be short.", "Energies are from the valence-band top, and states are counted down to −12 eV. A shell may have gaps between its marks, so its centre is a mean and needn't be a level. Weight in a distant band can pull a mark far out, and the centre too.", "The U lowers the filled states of the shell that it acts on and raises the empty ones, so these figures depend on its size.", "The shares of the highest filled and the lowest empty state are means over any states that are degenerate with them. Those within 0.3 eV can differ, since a flatter band nearby can outweigh that state.", "The rest of the states lies in shells that aren't named, such as most elements' outer s, or in no orbital, as between the atoms. Most metals' empty p shells aren't projected on, so their neighbours' counts and shares take in part of that weight.", "The d shell of Y is wide enough to take in part of the neighbours' states, so its weight in the filled states can be too high.", "The remaining notes are on the crystal's structure and ground state.", "In our tests on ten oxides and oxychlorides of divalent Cu, the gap in r²SCAN with a U missed measured ones by 0.4 eV on average, and was from 1.0 too narrow to 0.4 too wide.", "r²SCAN+U can choose the wrong magnetic order, or give one to a crystal that really has none.", "Where Cu is beyond divalent, the gap and the moments can be false: r²SCAN with a U gave both to LaCuO₃, whose films are paramagnetic metals (Wang et al., arXiv:2504.07369, 2025)."], "caution": "The crystal's structure or ground state is in some doubt; see the notes after the results.", "structure": {"cell": {"a": 5.323, "b": 5.808, "c": 9.048, "beta": 125.69}, "sites": [["Y", "4e", 0.2719, 0.0826, 0.7504], ["Cu", "2a", 0, 0, 0], ["Pd", "2d", 0.5, 0, 0.5], ["O", "4e", 0.1246, 0.0458, 0.2452], ["O", "4e", 0.2434, 0.681, 0.056], ["O", "4e", 0.3825, 0.1974, 0.056]], "relaxed_in": "r²SCAN+U (U = 3 eV on Cu)", "starting_structure": "a calculated one from the Alexandria database"}, "values": {"filled_shells": {"Y 4d": {"electrons_per_atom": 1.2, "centre_eV": -3.34, "lower_mark_eV": -5.6, "upper_mark_eV": -1.2}, "Cu 3d": {"electrons_per_atom": 9.2, "centre_eV": -3.77, "lower_mark_eV": -5.7, "upper_mark_eV": -1.4}, "Pd 4d": {"electrons_per_atom": 7.9, "centre_eV": -3.87, "lower_mark_eV": -6.0, "upper_mark_eV": -0.7}, "O 2p": {"electrons_per_atom": 4.9, "centre_eV": -2.8, "lower_mark_eV": -5.5, "upper_mark_eV": -0.7}}, "shares_within_0.3_eV_of_the_valence_band_top_percent": {"O 2p": 60, "Cu 3d": 19, "Pd 4d": 15, "Y 4d": 2, "the rest": 4}, "shares_within_0.3_eV_of_the_conduction_band_bottom_percent": {"Cu 3d": 40, "O 2p": 31, "Pd 4d": 20, "Y 4d": 2, "the rest": 8}, "shares_of_the_highest_filled_state_percent": {"O 2p": 66, "Pd 4d": 17, "Cu 3d": 12, "Y 4d": 1, "the rest": 3}, "shares_of_the_lowest_empty_state_percent": {"Cu 3d": 38, "O 2p": 32, "Pd 4d": 22, "Y 4d": 1, "the rest": 7}, "other_spins_edge_below_the_valence_band_top_eV": 0.14, "other_spins_edge_above_the_conduction_band_bottom_eV": 0.74, "top_and_bottom_have_opposite_spins": false}, "ground_state": {"method": "r²SCAN+U", "program": "our DFT code", "energy_above_hull_meV_per_atom": 37, "magnetic_order": "ferromagnetic", "kind_of_order_is_decided_in_this_method": false}, "notes_on_the_results": {"notes": ["The remaining notes are on the crystal's structure and ground state.", "The magnetic order is undecided, since the lowest states are too close to rank with confidence.", "The electrons with a U may settle in several states, and this is the lowest that a search found in this cell."]}, "run_times": {"this_property": ["Our DFT code, r²SCAN+U single point with density of states (20 atoms, 120 k-points, 880-point k-mesh for the density of states, spin-polarised): 1.8 min on 16 vCPUs (AMD EPYC)."]}}